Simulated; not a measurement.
{"formula": "Au5Ga2Sb2", "space_group": "P-1", "property": "orbital make-up of the electronic states", "method": {"name": "r²SCAN, with Löwdin's projections of the states", "program": "our DFT code", "known_error": "In our tests on 61 crystals, our DFT code and VASP agreed within 0.05 eV on a centre and 1 point on a share nine times in ten, but another choice of orbitals often changes a share by 10 to 60% of itself, and typically moves a centre by 0.1 eV, or by 0.3 for an early metal's d and 0.7 for a metal's p."}, "notes": ["Our DFT code projects the states on free atoms' orbitals, made orthogonal by Löwdin's method, and our own script averages over energy, so counts and shares are approximate.", "A shell's centre is the mean energy of the middle 80% of its filled states, over all its element's atoms, and its marks are the means around their 10% and 90% points. Its count includes its share of the bonds, so a formally empty shell has one too.", "Energies are from the Fermi level, and states are counted down to −12 eV, or −17 for Ga 4s, Ga 4p, Sb 5s and Sb 5p. A shell may have gaps between its marks, so its centre is a mean and needn't be a level. Weight in a distant band can pull a mark far out, and the centre too.", "Densities of states are of both spins, and are converged to about 5%, except beside narrow peaks and in dips. Those at the Fermi level are averaged over about 0.1 eV, so beside a steep edge they take in its tail.", "The rest of the states lies in shells that aren't named, such as most elements' outer s, or in no orbital, as between the atoms. Most metals' empty p shells aren't projected on, so their neighbours' counts and shares take in part of that weight.", "These states are calculated without spin–orbit coupling, which would split Au 5d and Sb 5p."], "values": {"filled_shells": {"Au 5d": {"electrons_per_atom": 9.6, "centre_eV": -4.91, "lower_mark_eV": -6.4, "upper_mark_eV": -3.3}, "Ga 4s": {"electrons_per_atom": 1.5, "centre_eV": -6.23, "lower_mark_eV": -9.1, "upper_mark_eV": -1.2}, "Ga 4p": {"electrons_per_atom": 2.1, "centre_eV": -4.12, "lower_mark_eV": -8.1, "upper_mark_eV": -0.7}, "Sb 5s": {"electrons_per_atom": 1.8, "centre_eV": -9.26, "lower_mark_eV": -11.4, "upper_mark_eV": -2.6}, "Sb 5p": {"electrons_per_atom": 3.4, "centre_eV": -3.59, "lower_mark_eV": -6.9, "upper_mark_eV": -0.6}}, "states_at_the_fermi_level_per_eV_per_atom": 0.35, "mean_states_per_eV_per_atom_in_ranges_from_the_fermi_level": {"−1.5 to 0 eV": 0.37, "−0.3 to 0 eV": 0.35, "0 to 0.3 eV": 0.35, "0 to 1.5 eV": 0.35}, "shares_at_the_fermi_level_percent": {"Sb 5p": 35, "Ga 4p": 20, "Au 5d": 17, "Ga 4s": 7, "Sb 5s": 4, "the rest": 18}, "states_at_the_fermi_level_per_eV_per_atom_of_its_element": {"Au 5d": 0.1, "Ga 4s": 0.11, "Ga 4p": 0.31, "Sb 5s": 0.058, "Sb 5p": 0.55}}, "structure": {"cell": {"a": 4.054, "b": 6.799, "c": 7.104, "alpha": 91.27, "beta": 106.91, "gamma": 98.09}, "sites": [["Au", "1a", 0, 0, 0], ["Au", "2i", 0.3211, 0.2988, 0.5304], ["Au", "2i", 0.4186, 0.686, 0.0526], ["Ga", "2i", 0.0152, 0.5303, 0.2575], ["Sb", "2i", 0.3312, 0.912, 0.7081]], "relaxed_in": "r²SCAN", "starting_structure": "a calculated one from the Alexandria database"}, "ground_state": {"method": "r²SCAN", "program": "our DFT code", "energy_above_hull_meV_per_atom": 66, "magnetic_order": "none"}, "notes_on_the_results": {"notes": ["Within 1.5 eV of the Fermi level the density of states, per eV and atom and averaged over about 0.1 eV, is highest (0.41) at −0.80 eV. Within 1.5 eV of the Fermi level it is lowest (0.32) at +1.00 eV."]}, "run_times": {"this_property": ["Our DFT code, r²SCAN single point with density of states (9 atoms, 324 k-points, 1,700-point k-mesh for the density of states): 58 s on 16 vCPUs (AMD EPYC)."]}}